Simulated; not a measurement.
{"formula": "EuF2", "space_group": "Fm-3m", "property": "the optical frequencies, with the atoms that move in each", "method": {"name": "lattice dynamics at Γ, starting from the crystal as relaxed in r²SCAN0", "program": "our DFT code", "run_in": "r²SCAN0", "as_run": ["Our DFT code calculated the vibrations at Γ from displacements in r²SCAN0, for the relaxed crystal, in its magnetic order."], "in_general": "The harmonic frequencies at the zone centre of the primitive cell are calculated in the ground state's own method and magnetic order, for a metal or an insulator. They leave out the longitudinal shift, anharmonicity and the rest of the zone, so they can't show that a crystal is stable. Against 15 or more crystals' measurements, r²SCAN's and HSE06's highest frequency was typically 2 or 3% off, more if soft. Our DFT code gives the force constants, or VASP the forces on displaced atoms, from which our own scripts take them. The scripts impose the crystal's symmetry and the acoustic sum rule, and find the modes."}, "structure": {"cell": {"a": 5.813}, "sites": [["Eu", "4a", 0, 0, 0], ["F", "8c", 0.25, 0.25, 0.25]], "relaxed_in": "r²SCAN0", "starting_structure": "a measured one from the Crystallography Open Database"}, "values": {"lowest_optical_vibration_at_Γ_in_cm⁻¹": 197, "highest_vibration_at_Γ_without_the_longitudinal_shift_in_cm⁻¹": 290}, "notes_on_the_results": {"notes": ["Our DFT code calculated the vibrations at Γ from displacements in r²SCAN0, for the relaxed crystal, in its magnetic order.", "Optical vibrations at Γ in cm⁻¹, each with the element that has the largest share of its kinetic energy: 197 (×3, 80% F), 290 (×3, 100% F). In a polar crystal these are the transverse frequencies.", "Each element's frequency in cm⁻¹, if one of its atoms moved in every primitive cell, all in step, with the other atoms held, as a root mean square over sites and directions: Eu 88 and F 240. The root mean square of all the frequencies at Γ, with the three acoustic ones as zero, is 202 cm⁻¹."]}, "run_times": {"this_calculation": ["Our DFT code, r²SCAN0 finite-difference Γ-point phonons with their ground state (3 atoms, 9×9×9 k-mesh, spin-polarised): 92 s on 32 vCPUs (Intel Xeon)."]}}